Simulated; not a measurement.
{"formula": "GeTe", "space_group": "R3m", "property": "point defect", "of": {"defect": "Te vacancy"}, "method": {"name": "HSE06 supercell at one k-point, with the atoms relaxed from where r²SCAN+rVV10 left them after a search in PBEsol, and corrected for its size, with r²SCAN+rVV10's changes of energy in a larger supercell of 100 atoms", "program": "VASP 6.6.1, with our DFT code for the band gap and the permittivities, and pydefect 0.10.1 for the correction", "known_error": "Seven anion vacancies' levels were 0.5 eV from measured ones on average; those tests had no larger supercell and no relaxation in the hybrid."}, "notes": ["Charges from +2 to 0 were calculated, in a supercell of 50 atoms whose images lie 10.8 Å apart. There, at one mean-value k-point, away from Γ, VASP relaxed seven defect structures with PBEsol, and then, with r²SCAN+rVV10, the best at each charge that the defect held. A relaxation stops, often at its first step in the second functional, once it is predicted to gain under 4 meV more in the first or 8 meV in the second, and that gain is counted. One that runs out of steps may have up to 50 meV left. The size correction (after Kumagai and Oba) uses a static permittivity of 39 to 104 by axis.", "The remaining notes are on the crystal's structure and ground state.", "A real form can lie above another if it is made at high pressure or temperature. DFT can also misrank two forms, as r²SCAN puts rutile above anatase, and hcp Co above bcc.", "Without spin–orbit coupling, a narrow gap in r²SCAN+rVV10 of a compound of Sb, Te, Hg or Tl can be too wide as well as too narrow."], "caution": "Some of these results are doubtful; see the notes after them.", "structure": {"cell": {"a": 4.172, "c": 10.81}, "sites": [["Ge", "3a", 0, 0, 0], ["Te", "3a", 0, 0, 0.4677]], "relaxed_in": "r²SCAN+rVV10", "starting_structure": "a calculated one from the Materials Project"}, "values": {"host_band_gap_eV": 0.73}, "ground_state": {"method": "r²SCAN+rVV10", "program": "our DFT code", "energy_above_hull_meV_per_atom": 24, "magnetic_order": "none"}, "notes_on_the_results": {"notes": ["VASP then relaxed the perfect cell and three of the defect's structures in HSE06, on the same lattice but without dispersion forces. The perfect cell's atoms moved by up to 0.01 Å, which gained 0.02 eV, and the defect's structures were given the same moves beforehand. The valence-band top is the perfect cell's highest level, moved by r²SCAN's step from its k-point to the true top, and the gap of 0.7 eV is HSE06's by our DFT code. These values leave out spin–orbit coupling, which narrows the ground state's gap by 0.08 eV.", "The study in r²SCAN has these doubts. A separate search, for the crystal's doping limits, found this defect lower in the first supercell, with a formation energy at the valence-band top of 1.53 eV at a charge of −2 and 1.82 eV at −3. So which charges are stable isn't settled, nor is any level or energy that this undercuts. With the Fermi level at the conduction-band bottom, Ge on Te's site and a distant vacancy of Ge together cost 3.9 eV less, so there this vacancy may turn into such a pair. The hybrid started only from its structures, so a level beside a charge of +2, 0, −2 and −3 isn't settled here either.", "With r²SCAN+rVV10, VASP also relaxed the states that are stable or nearly so in a larger supercell, of 100 atoms whose images lie 14.0 Å apart, and corrected them likewise. That changed their energies by −0.23 eV at +2, −0.25 eV at +1 and −0.21 eV at 0. HSE06 wasn't run in that cell, and its energies at those charges are given the same changes.", "As the Fermi level rises through the gap, the defect's charge seems to go from +2 to 0. (+2/0) isn't settled, and came out 0.50 eV above the valence-band top and 0.23 eV below the conduction-band bottom. It takes more than one electron at once, but there the charge +1 lies 0.10 eV higher, so near that a negative U isn't shown. No negative state was found to be stable in the gap.", "Counting from the valence-band top, the study from r²SCAN+rVV10's energies, in the same gap, has (+2/0) at 0.35 eV. Not all of that study's levels are settled.", "At a charge of +2, its 6 nearest Ge (at first 2.80 to 3.24 Å away) move by up to 0.5 Å outwards. At a charge of 0, its 6 nearest Ge (at first 2.80 to 3.24 Å away) move by up to 0.4 Å outwards and 0.5 Å inwards.", "The defect's own relaxation in HSE06 gained 0.03 eV at +2, 0.02 eV at +1 and 0.06 eV at 0.", "The following capture's numbers are only for information, and aren't settled, since one of its two states isn't counted as stable. At a charge of 0 the defect can capture a hole from the valence-band top, which frees 0.40 eV. The atoms then move, by 12.6 amu^½ Å in mass-weighted distance, and give 0.42 eV to phonons, which is more than that, so it gives off no light. By the forces that set off that motion, the phonons' mean energy is 6 meV, and so the Huang–Rhys factor is 65. The two states' parabolas cross 0.00 eV up, which is the classical barrier to capture without light. Any error in HSE06's gap passes into these energies. This capture is at the level (+1/0), 0.40 eV above the valence-band top and 0.33 eV below the conduction-band bottom. That isn't among the levels above, since the state at a charge of +1 misses being stable by 0.10 eV where it comes nearest. In that state, with one unpaired electron and 49% of the atoms' spin on four Ge, its 6 nearest Ge (at first 2.80 to 3.24 Å away) move by up to 0.3 Å outwards.", "No run was made at a negative charge, since the search stops where PBEsol shows no level of the defect's own for more electrons, so such a state isn't ruled out.", "The remaining notes are on the crystal's structure and ground state.", "The crystal lies 24 meV per atom above another structure of this formula, one from Alexandria in space group R-3m, whose strongest bonds, judged by their lengths, form layers."]}, "run_times": {"this_property": ["Our DFT code, r²SCAN single point, 2 runs (2 atoms): 4 s (9×9×9 k-mesh) and 7 s (196 k-points) on 4 vCPUs (Intel Xeon).", "Our DFT code, r²SCAN single point with band energies, 4 runs (2 atoms): from 4 s (432 k-points, bands at 45 k-points) to 12 s (432 k-points, bands at 249 k-points) on 4 vCPUs, summing to 24 s.", "Our DFT code, HSE06 single point with band energies (2 atoms, 7×7×7 k-mesh, bands at 8 k-points): 24 s on 16 vCPUs (AMD EPYC).", "Our DFT code, r²SCAN DFPT Γ-point phonons, permittivity and Born charges with their ground state (2 atoms, 9×9×9 k-mesh, 18×18×18 k-mesh for the density and further k-points of its own for the field's response): 2.0 min on 4 vCPUs (AMD EPYC).", "pydefect, finite-size charge corrections, 12 runs: 2 s each on 4 vCPUs (Intel Xeon), summing to 24 s.", "Its runs, timed or not, include those on the perfect crystal, and the semilocal search for the defect's structures."]}}